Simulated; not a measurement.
{"formula": "Ca3AlO", "space_group": "Pm-3m", "property": "Bader charges", "method": {"name": "r²SCAN, with Bader's analysis of the density", "program": "our DFT code", "known_error": "In our tests on over 100 crystals, our DFT code's and VASP's mean charges of an element differed by 0.01 e in the median, and by about 0.3 e at most, in perchlorates, where our DFT code's match a calculation with all the electrons."}, "notes": ["A Bader charge is not an oxidation state: in a salt it's usually smaller, and in an alloy it also counts how the atoms share the space.", "Our own script averages the atoms' charges, and gives any maximum of the density on a bond between two like atoms of a non-metal or metalloid to those atoms.", "Electrons between the atoms, as in an electride, count as an atom's unless the density has a maximum there.", "The remaining notes are on the crystal's structure and ground state.", "r²SCAN can give a metal moments that are too large, or that the real one lacks, and can choose the wrong order."], "caution": "The crystal's structure or ground state is in some doubt; see the notes after the results.", "values": {"mean_charges_e": {"Ca": 1.33, "Al": -2.4, "O": -1.57}, "mean_basin_volumes_Å3": {"Ca": 15.0, "Al": 50.8, "O": 16.4}}, "structure": {"cell": {"a": 4.822}, "sites": [["Ca", "3c", 0, 0.5, 0.5], ["Al", "1a", 0, 0, 0], ["O", "1b", 0.5, 0.5, 0.5]], "relaxed_in": "r²SCAN", "starting_structure": "a calculated one, made by putting other elements into a structure from the Materials Project or the Crystallography Open Database and relaxing it with the learned potential PET-OMat"}, "ground_state": {"method": "r²SCAN", "program": "our DFT code", "energy_above_hull_meV_per_atom": 13, "magnetic_order": "ferromagnetic", "kind_of_order_is_decided_in_this_method": false}, "notes_on_the_results": {"notes": ["The remaining notes are on the crystal's structure and ground state.", "The magnetic order is undecided, since a rougher run with opposed spins, which are slight within the atomic spheres, ended near or below parallel spins and wasn't followed up."]}, "run_times": {"this_property": ["Our DFT code, r²SCAN single point with Bader charges (5 atoms, 864 k-points, spin-polarised): 16 s on 4 vCPUs (AMD EPYC)."]}}